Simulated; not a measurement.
{"material": "amorphous SiO₂/largely crystalline HfO₂ with an oxide layer of 75% Nb and 25% B", "family": "dipole layers between amorphous silica and largely crystalline hafnia", "design": {"dopant": "Nb", "codopant": "B", "share": 25}, "added_cations_1e14_per_cm2": {"B": 1.81, "Nb": 5.44}, "method": "Learned potentials made this structure. NEP89 quenched the two films, and PET-MAD relaxed them, and then, with every mass set to 25 u, melted the middle of the stack at 5000 K, held it at 3200 K for 4.5 ps, cooled it to 1400 K in 9 ps and then to 100 K, and relaxed it. r²SCAN at 500 eV (PAW, Γ point, dipole correction) then relaxed it for up to 12 steps, towards 0.12 eV/Å. Atoms tagged 0 stayed where the potentials put them, and those tagged 2 moved as one body. The undoped stacks' and crystalline oxides' values were calculated beforehand in the DFT code, with the same PAW files. A threshold shift is the vacuum step of a blank, which is the same stack with a layer of HfO₂, less this stack's.", "check_against_measurements": "This method missed its check: for six elements, differences between mean shifts were 0.32 V off, where 0.25 was allowed and predicting no change gives 0.44. That supports a large change's direction, and not its size. The other quantities are unchecked. No measured shift was compared for B. No measured shift was compared for Nb.", "limits": "There is no silicon channel, gate metal or fixed charge, and the layer was put at the interface by hand. The potentials have no explicit long-range electrostatics. PET-MAD's energies favour large dipoles more than r²SCAN's do, so it probably exaggerates differences between layers. The slab's free faces can set its gap. The melt's height is fixed by an assumed volume for each oxide, which the added thickness mostly repeats.", "note": "This is one small glass. Its step scatters from glass to glass by 0.6 to 1.2 V, depending on the layer, so only the mean of many is a prediction. A state's shares are as the DFT code divides it among the atoms, and another division would give other shares.", "zero_of_the_shifts": "The blank only adds HfO₂ to HfO₂, which should shift nothing, yet its vacuum step lies 0.26 ± 0.05 V from that of the stack with no layer, for an unknown cause. So the zero of these shifts is unsure by about that much, and those from the blank were mostly more negative than the measured ones. This layer's mean shift is negative from the blank and positive from the stack with no layer, so the calculation doesn't show which way it moves a threshold.", "threshold_shift_of_all_cells_V": {"mean": -0.247, "standard_error": 0.063, "cells": 122, "mean_from_the_stack_with_no_layer": 0.011}, "r2SCAN": {"vacuum_step_hafnia_less_silica_eV": -1.734, "slab_gap_eV": 3.57, "highest_filled_state_shares": {"O": 0.95, "Si": 0.03, "Hf": 0.01, "B": 0.01, "Nb": 0.01}, "lowest_empty_state_shares": {"O": 0.31, "Si": 0.0, "Hf": 0.05, "B": 0.0, "Nb": 0.64}, "threshold_shift_V": 0.145, "largest_force_left_eV_per_angstrom": 0.296, "dopants": {"B": {"effective_coordination_number": 2.99, "oxygen_bond_angstrom": 1.373, "share_of_its_oxygens_on_Si": 0.67, "share_of_its_oxygens_on_Hf": 0.0}, "Nb": {"effective_coordination_number": 4.81, "oxygen_bond_angstrom": 1.919, "share_of_its_oxygens_on_Si": 0.21, "share_of_its_oxygens_on_Hf": 0.61}}, "Si_O_Si_bridges": 42, "oxygens_on_one_Si": 12, "O_O_bonds": 0}, "structure_from_the_learned_potentials": {"cell_angstrom": [10.5, 10.5, 29.0], "elements": "O Si O O Si O O O O O O O Si Si O O Si Si O O Si O O O O O O Si Si O Si Si O Si Si Si O Si O O O Si Si O O O O O Si Si O O Si Si O O O O O O Si O O O O Si O O O O Si O O O O Hf O O Hf O O O O O O O Hf O O O O O O Hf O O O O Hf O O O Hf Hf O O Hf Hf O O O O O O O O Hf O Hf O Hf Hf O Hf O Hf O Hf O Hf Hf O Hf O O Hf O Hf Hf O O Hf O Hf B Nb Nb O O Nb B O O O Nb O Nb O O O O O O Nb O O O O O O", "tags": "11101010001001110000010010011111101100010101111100010010000101001011001012222211221111222121212211221211112221111112122212222121211121212221121111111111111111111111111111", "positions_angstrom": [[10.192, 4.176, 9.64], [2.42, 10.361, 12.403], [9.844, 2.113, 11.156], [10.174, 3.996, 5.04], [3.923, 1.859, 10.363], [6.128, 1.006, 5.518], [5.37, 1.333, 9.846], [4.032, 7.667, 8.142], [0.287, 7.834, 7.356], [8.171, 8.088, 7.706], [0.192, 9.085, 14.539], [9.475, 1.37, 5.432], [5.433, 10.312, 6.413], [3.124, 3.796, 9.246], [9.906, 8.699, 9.723], [7.312, 2.048, 11.916], [9.619, 8.668, 8.106], [2.504, 10.096, 6.674], [2.319, 4.42, 5.419], [2.261, 8.677, 5.872], [0.765, 8.012, 5.812], [6.88, 6.936, 9.783], [1.303, 0.606, 6.301], [10.314, 9.224, 5.201], [8.679, 4.352, 11.839], [5.412, 8.695, 6.095], [7.575, 3.194, 5.342], [1.616, 5.12, 12.992], [1.07, 10.288, 15.187], [2.186, 4.99, 9.795], [5.847, 6.659, 11.01], [8.481, 1.259, 11.059], [4.592, 5.664, 14.26], [4.936, 7.294, 6.838], [2.764, 6.286, 10.553], [10.005, 3.725, 11.176], [6.409, 2.52, 7.645], [6.594, 1.3, 8.706], [6.242, 6.45, 7.285], [4.379, 6.245, 10.437], [8.523, 5.543, 8.264], [10.075, 9.181, 11.29], [10.264, 0.127, 6.085], [7.972, 1.212, 9.503], [0.772, 4.084, 12.097], [2.078, 0.218, 13.963], [6.398, 5.481, 11.956], [1.515, 9.697, 16.709], [9.132, 2.937, 5.749], [0.816, 5.0, 5.673], [6.099, 10.469, 7.896], [2.191, 7.656, 9.892], [6.217, 2.586, 6.019], [9.75, 4.507, 8.138], [2.281, 6.282, 12.084], [9.269, 3.171, 7.353], [0.504, 5.069, 7.271], [4.152, 6.164, 5.961], [0.719, 6.55, 5.108], [4.235, 9.248, 10.237], [3.755, 4.588, 6.192], [5.146, 3.584, 13.301], [2.544, 9.824, 8.266], [3.454, 4.271, 7.755], [8.883, 10.278, 11.548], [7.463, 6.754, 8.278], [2.744, 2.186, 9.206], [3.177, 1.086, 11.592], [3.888, 0.28, 6.272], [4.923, 3.544, 5.693], [3.227, 8.642, 9.128], [9.679, 10.195, 7.548], [7.967, 8.777, 15.39], [2.811, 2.48, 21.94], [0.086, 2.471, 22.134], [4.216, 7.721, 22.43], [2.844, 0.723, 23.891], [8.095, 0.723, 23.891], [10.417, 4.327, 18.53], [3.915, 7.704, 20.334], [0.079, 5.968, 22.139], [8.089, 4.222, 23.905], [6.756, 4.032, 20.02], [3.938, 4.353, 19.936], [4.071, 2.334, 18.314], [9.97, 7.315, 16.332], [9.462, 4.218, 22.43], [2.839, 4.22, 23.9], [0.405, 0.716, 23.949], [7.032, 4.644, 16.732], [2.803, 5.966, 21.942], [0.344, 1.11, 15.787], [8.053, 5.966, 21.944], [7.731, 5.973, 19.927], [8.062, 2.482, 21.944], [0.086, 9.466, 22.131], [5.718, 7.251, 16.472], [9.185, 10.141, 17.948], [1.553, 2.471, 23.522], [8.092, 7.719, 23.895], [3.651, 6.731, 18.067], [5.651, 7.726, 23.96], [5.352, 7.809, 18.661], [0.271, 1.0, 17.775], [8.096, 1.29, 15.893], [9.24, 4.171, 20.244], [4.215, 4.222, 22.429], [6.804, 2.474, 23.527], [5.332, 9.471, 22.138], [6.675, 0.485, 19.729], [9.165, 0.695, 20.347], [6.588, 2.373, 18.077], [9.23, 7.684, 20.317], [1.55, 8.091, 19.176], [7.783, 3.548, 14.358], [0.401, 7.719, 23.954], [5.436, 4.055, 18.382], [5.655, 0.722, 23.952], [9.467, 7.717, 22.427], [5.648, 4.222, 23.958], [8.21, 9.306, 19.819], [4.221, 0.724, 22.426], [2.84, 7.719, 23.897], [6.799, 5.971, 23.53], [5.336, 2.475, 22.137], [7.955, 2.359, 19.803], [5.329, 5.974, 22.143], [1.26, 7.63, 17.147], [2.81, 9.47, 21.941], [2.576, 6.036, 19.693], [7.895, 6.746, 16.602], [9.205, 2.466, 18.172], [1.552, 9.466, 23.522], [8.324, 6.399, 14.623], [8.062, 9.469, 21.942], [2.547, 2.592, 19.724], [0.398, 4.218, 23.956], [9.472, 0.718, 22.424], [6.802, 9.471, 23.524], [1.55, 0.617, 19.377], [7.376, 8.452, 17.955], [1.548, 5.966, 23.526], [6.665, 7.881, 20.226], [2.72, 9.531, 19.877], [4.191, 4.463, 13.704], [8.194, 3.25, 16.216], [5.223, 0.813, 18.566], [2.538, 7.099, 15.732], [5.545, 8.044, 11.833], [7.012, 3.79, 12.678], [4.474, 8.844, 11.543], [4.21, 3.5, 10.478], [5.911, 0.033, 16.95], [2.825, 4.239, 13.637], [9.846, 7.365, 14.179], [9.745, 7.945, 12.33], [4.186, 6.226, 16.029], [3.978, 0.817, 20.304], [6.102, 5.964, 18.696], [1.423, 4.298, 20.074], [4.211, 9.584, 18.483], [8.828, 5.856, 18.249], [1.06, 9.835, 11.629], [7.744, 10.085, 16.592], [3.585, 9.208, 12.508], [9.752, 4.121, 16.389], [0.589, 5.954, 13.966], [1.214, 5.81, 18.1], [1.257, 2.767, 18.114], [4.242, 4.554, 16.778]]}, "structure_after_r2SCAN": {"cell_angstrom": [10.5, 10.5, 29.0], "elements": "O Si O O Si O O O O O O O Si Si O O Si Si O O Si O O O O O O Si Si O Si Si O Si Si Si O Si O O O Si Si O O O O O Si Si O O Si Si O O O O O O Si O O O O Si O O O O Si O O O O Hf O O Hf O O O O O O O Hf O O O O O O Hf O O O O Hf O O O Hf Hf O O Hf Hf O O O O O O O O Hf O Hf O Hf Hf O Hf O Hf O Hf O Hf Hf O Hf O O Hf O Hf Hf O O Hf O Hf B Nb Nb O O Nb B O O O Nb O Nb O O O O O O Nb O O O O O O", "tags": "11101010001001110000010010011111101100010101111100010010000101001011001012222211221111222121212211221211112221111112122212222121211121212221121111111111111111111111111111", "positions_angstrom": [[10.29, 4.155, 9.59], [2.478, 10.46, 12.368], [9.822, 2.154, 11.169], [10.174, 3.996, 5.04], [3.973, 1.903, 10.341], [6.128, 1.006, 5.518], [5.391, 1.324, 9.842], [4.032, 7.667, 8.142], [0.287, 7.834, 7.356], [8.171, 8.088, 7.706], [0.648, 8.967, 14.77], [9.475, 1.37, 5.432], [5.433, 10.312, 6.413], [3.149, 3.817, 9.247], [9.949, 8.726, 9.71], [7.259, 2.005, 11.864], [9.619, 8.668, 8.106], [2.504, 10.096, 6.674], [2.319, 4.42, 5.419], [2.261, 8.677, 5.872], [0.765, 8.012, 5.812], [6.867, 6.967, 9.772], [1.303, 0.606, 6.301], [10.314, 9.224, 5.201], [8.46, 4.355, 11.42], [5.412, 8.695, 6.095], [7.575, 3.194, 5.342], [1.518, 5.191, 12.981], [1.271, 10.419, 15.193], [2.22, 4.991, 9.833], [5.847, 6.739, 11.016], [8.472, 1.282, 11.033], [4.422, 5.76, 13.907], [4.936, 7.294, 6.838], [2.748, 6.323, 10.562], [9.912, 3.766, 11.096], [6.409, 2.52, 7.645], [6.594, 1.3, 8.706], [6.242, 6.45, 7.285], [4.363, 6.316, 10.492], [8.523, 5.543, 8.264], [10.156, 9.289, 11.233], [10.264, 0.127, 6.085], [7.989, 1.213, 9.471], [0.509, 4.254, 12.156], [2.157, 0.386, 13.911], [6.391, 5.597, 11.997], [1.787, 9.962, 16.75], [9.132, 2.937, 5.749], [0.816, 5.0, 5.673], [6.099, 10.469, 7.896], [2.177, 7.675, 9.874], [6.217, 2.586, 6.019], [9.75, 4.507, 8.138], [2.192, 6.332, 12.06], [9.269, 3.171, 7.353], [0.504, 5.069, 7.271], [4.152, 6.164, 5.961], [0.719, 6.55, 5.108], [4.219, 9.277, 10.225], [3.755, 4.588, 6.192], [5.088, 3.623, 13.17], [2.544, 9.824, 8.266], [3.454, 4.271, 7.755], [8.923, 10.316, 11.519], [7.463, 6.754, 8.278], [2.765, 2.214, 9.23], [3.268, 1.17, 11.598], [3.888, 0.28, 6.272], [4.923, 3.544, 5.693], [3.227, 8.648, 9.12], [9.679, 10.195, 7.548], [8.36, 9.09, 14.741], [3.17, 2.57, 21.543], [0.445, 2.562, 21.738], [4.574, 7.811, 22.033], [3.203, 0.813, 23.494], [8.454, 0.814, 23.494], [10.747, 4.412, 18.146], [4.229, 7.811, 19.957], [0.438, 6.058, 21.742], [8.448, 4.312, 23.509], [7.052, 4.178, 19.66], [4.279, 4.387, 19.624], [4.301, 2.386, 17.904], [9.893, 7.416, 16.208], [9.821, 4.308, 22.034], [3.198, 4.31, 23.504], [0.764, 0.807, 23.553], [7.401, 4.537, 16.433], [3.162, 6.056, 21.546], [0.366, 1.137, 15.723], [8.412, 6.056, 21.548], [8.056, 6.012, 19.57], [8.421, 2.572, 21.548], [0.445, 9.556, 21.734], [5.89, 7.325, 16.038], [9.378, 10.125, 17.567], [1.912, 2.561, 23.126], [8.451, 7.809, 23.499], [4.084, 6.553, 17.823], [6.01, 7.816, 23.563], [5.607, 7.86, 18.311], [0.422, 1.034, 17.772], [8.283, 1.389, 15.541], [9.579, 4.219, 19.893], [4.574, 4.312, 22.033], [7.163, 2.564, 23.13], [5.691, 9.561, 21.741], [6.996, 0.511, 19.349], [9.568, 0.807, 19.849], [6.769, 2.447, 17.866], [9.552, 7.787, 19.902], [1.876, 8.151, 18.834], [7.977, 3.664, 14.0], [0.76, 7.81, 23.558], [5.665, 4.163, 18.023], [6.014, 0.812, 23.556], [9.826, 7.807, 22.03], [6.007, 4.312, 23.562], [8.456, 9.357, 19.396], [4.58, 0.814, 22.029], [3.199, 7.809, 23.501], [7.158, 6.062, 23.133], [5.696, 2.565, 21.74], [8.21, 2.469, 19.438], [5.688, 6.064, 21.747], [1.273, 7.856, 16.828], [3.169, 9.56, 21.545], [2.822, 6.163, 19.325], [7.973, 6.62, 16.434], [9.404, 2.592, 17.796], [1.911, 9.557, 23.126], [8.349, 6.476, 14.442], [8.421, 9.56, 21.546], [2.866, 2.672, 19.371], [0.757, 4.308, 23.56], [9.831, 0.809, 22.028], [7.161, 9.561, 23.128], [1.842, 0.734, 19.264], [7.564, 8.511, 17.506], [1.907, 6.056, 23.13], [6.965, 7.908, 19.834], [3.043, 9.628, 19.486], [4.087, 4.483, 13.496], [8.627, 3.287, 15.786], [5.524, 0.899, 18.174], [2.764, 7.344, 15.678], [5.581, 8.139, 11.818], [6.938, 3.809, 12.492], [4.486, 8.903, 11.531], [4.306, 3.538, 10.418], [6.179, 0.131, 16.552], [2.726, 4.202, 13.482], [9.857, 7.503, 14.132], [9.911, 8.091, 12.322], [4.35, 6.326, 15.7], [4.342, 0.882, 19.909], [6.573, 6.067, 18.142], [1.758, 4.415, 19.672], [4.52, 9.621, 18.091], [9.144, 5.803, 17.943], [1.122, 9.976, 11.567], [8.001, 10.14, 16.138], [3.6, 9.271, 12.498], [10.18, 4.167, 15.994], [0.635, 6.082, 14.026], [1.445, 5.984, 17.719], [1.493, 2.773, 17.84], [4.626, 4.595, 16.324]]}, "run_times": ["melt and quench of 2 cells with the learned potential PET-MAD, 64 runs (170 atoms): 2,084 to 5,626 s each on 4 vCPUs (AMD EPYC, Intel Xeon).", "r²SCAN relaxation, 126 runs (170 atoms): 123 to 1,141 s each on 16 vCPUs (AMD EPYC, Intel Xeon).", "HSE06 single point, 4 runs (170 atoms): 560 to 1,243 s each on 16 vCPUs (Intel Xeon)."]}